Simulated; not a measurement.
{"formula": "InSbS2", "space_group": "R-3m", "property": "orbital make-up of the electronic states", "method": {"name": "r²SCAN+rVV10, with Löwdin's projections of the states", "program": "our DFT code", "known_error": "In our tests on 61 crystals, our DFT code and VASP agreed within 0.05 eV on a centre and 1 point on a share nine times in ten, but another choice of orbitals often changes a share by 10 to 60% of itself, and typically moves a centre by 0.1 eV, or by 0.3 for an early metal's d and 0.7 for a metal's p."}, "notes": ["Our DFT code projects the states on free atoms' orbitals, made orthogonal by Löwdin's method, and our own script averages over energy, so counts and shares are approximate.", "A shell's centre is the mean energy of the middle 80% of its filled states, over all its element's atoms, and its marks are the means around their 10% and 90% points. Its count includes its share of the bonds, so a formally empty shell has one too.", "Energies are from the Fermi level, and states are counted down to −17 eV. A shell may have gaps between its marks, so its centre is a mean and needn't be a level. Weight in a distant band can pull a mark far out, and the centre too.", "Densities of states are of both spins, and are converged to about 5%, except beside narrow peaks and in dips. Those at the Fermi level are averaged over about 0.1 eV, so beside a steep edge they take in its tail.", "The rest of the states lies in shells that aren't named, such as most elements' outer s, or in no orbital, as between the atoms.", "These states are calculated without spin–orbit coupling, which would split In 5p and Sb 5p."], "values": {"filled_shells": {"In 5s": {"electrons_per_atom": 0.9, "centre_eV": -7.1, "lower_mark_eV": -14.1, "upper_mark_eV": -3.8}, "In 5p": {"electrons_per_atom": 1.6, "centre_eV": null, "lower_mark_eV": null, "upper_mark_eV": -2.6}, "Sb 5s": {"electrons_per_atom": 1.9, "centre_eV": -8.67, "lower_mark_eV": -11.1, "upper_mark_eV": -2.9}, "Sb 5p": {"electrons_per_atom": 2.8, "centre_eV": -2.83, "lower_mark_eV": -7.5, "upper_mark_eV": -0.6}, "S 3p": {"electrons_per_atom": 4.6, "centre_eV": -3.38, "lower_mark_eV": -6.6, "upper_mark_eV": -1.5}}, "states_at_the_fermi_level_per_eV_per_atom": 0.15, "mean_states_per_eV_per_atom_in_ranges_from_the_fermi_level": {"−1.5 to 0 eV": 0.26, "−0.3 to 0 eV": 0.15, "0 to 0.3 eV": 0.15, "0 to 1.5 eV": 0.2}, "shares_at_the_fermi_level_percent": {"Sb 5p": 81, "S 3p": 8, "Sb 5s": 4, "In 5s": 2, "In 5p": 1, "the rest": 3}, "states_at_the_fermi_level_per_eV_per_atom_of_its_element": {"In 5s": 0.014, "In 5p": 0.009, "Sb 5s": 0.022, "Sb 5p": 0.48, "S 3p": 0.023}}, "structure": {"cell": {"a": 3.701, "c": 24.877}, "sites": [["In", "3a", 0, 0, 0], ["Sb", "3b", 0, 0, 0.5], ["S", "6c", 0, 0, 0.3926]], "relaxed_in": "r²SCAN+rVV10", "starting_structure": "a calculated one from the Alexandria database"}, "ground_state": {"method": "r²SCAN+rVV10", "program": "our DFT code", "energy_above_hull_meV_per_atom": 107, "magnetic_order": "none"}, "notes_on_the_results": {"notes": ["Part of In 5p lies far down, among the s bands, which pull its lower mark down to −14.1 eV, and can pull its centre too, which comes out at −7.34 eV, so neither is given as a value.", "Within 1.5 eV of the Fermi level the density of states, per eV and atom and averaged over about 0.1 eV, is highest (0.93) at the lower end of that range. Within 1.5 eV of the Fermi level it is lowest (0.15) at the Fermi level."]}, "run_times": {"this_property": ["Our DFT code, r²SCAN+rVV10 single point with density of states (4 atoms, 11×11×11 k-mesh, 21×21×21 k-mesh for the density of states): 13 s on 16 vCPUs (AMD EPYC)."]}}